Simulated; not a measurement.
{"formula": "Ru2Ge3", "space_group": "Pbcn", "property": "point defect", "of": {"defect": "In on Ge's site", "site": ["Ge", "8d", 0.1344, 0.3989, 0.4025]}, "method": {"name": "DD-RSH-CAM supercell at one k-point, with the atoms relaxed from where r²SCAN left them after a search in PBEsol, and corrected for its size, with r²SCAN's changes of energy in a larger supercell of 160 atoms", "program": "VASP 6.6.1, with our DFT code for the band gap and the permittivities, and pydefect 0.10.1 for the correction", "known_error": "Four deep acceptors' levels were 0.4 to 1.2 eV deeper than measured; those tests had no larger supercell and no relaxation in the hybrid."}, "notes": ["This method can miss carriers that trap themselves on low-spin Co in its oxides, so it may miss one on Ru here, and a shallow level may in truth be deep.", "Only the nearest neighbours are listed, so longer bonds may be left out. An element's sites are numbered in the order in which the structure lists them.", "A shallow level's depth isn't the hybrid's own, since the model takes its mass and permittivity from the study in r²SCAN.", "The remaining notes are on the crystal's structure and ground state.", "In an intermetallic compound, boride, carbide or silicide of a transition metal, the gap in r²SCAN can be too wide as well as too narrow."], "caution": "Some of these results are doubtful; see the notes after them.", "structure": {"cell": {"a": 11.462, "b": 9.248, "c": 5.726}, "sites": [["Ru", "4c", 0, 0.0434, 0.25], ["Ru", "4c", 0, 0.5741, 0.25], ["Ru", "8d", 0.2462, 0.1877, 0.2414], ["Ge", "8d", 0.074, 0.2158, 0.9591], ["Ge", "8d", 0.1344, 0.3989, 0.4025], ["Ge", "8d", 0.1749, 0.0666, 0.5878]], "relaxed_in": "r²SCAN", "starting_structure": "a calculated one from the Materials Project"}, "values": {"host_band_gap_eV": 0.64, "stable_charges": [0, -1], "transition_levels": [{"charges": "0/-1", "above_valence_band_eV": 0.0, "below_conduction_band_eV": 0.64, "kind": "shallow acceptor"}]}, "ground_state": {"method": "r²SCAN", "program": "our DFT code", "energy_above_hull_meV_per_atom": 0, "magnetic_order": "none"}, "notes_on_the_results": {"notes": ["Those differ slightly, which adds to the error of any difference between the runs, and can by itself fail a check.", "Charges from +1 to −1 were calculated, in a supercell of 80 atoms whose images lie 10.9 Å apart. There, at one mean-value k-point, away from Γ, VASP relaxed 43 defect structures with PBEsol, and then, with r²SCAN, the best at each charge that the defect held. A relaxation stops, often at its first step in the second functional, once it is predicted to gain under 4 meV more in the first or 8 meV in the second, and that gain is counted. One that runs out of steps may have up to 50 meV left. The size correction (after Kumagai and Oba) uses a static permittivity of 57 to 106 by axis, from our DFT code's perturbation theory with r²SCAN. That functional gives this crystal a direct gap of only 0.53 eV, so the permittivity is a rough one, from a coarse k-mesh that avoids the points of high symmetry. Each of three sites of Ge had its own search through the charges. The numbers here are for the site Ge2, on which the defect costs least in r²SCAN, to within 0.05 eV, at a charge of −1.", "VASP then relaxed the perfect cell and two of the defect's structures in DD-RSH-CAM, on the same lattice. The perfect cell's atoms moved by up to 0.01 Å, which gained 0.01 eV, and the defect's structures were given the same moves beforehand. The valence-band top is the perfect cell's highest level, moved by r²SCAN's step from its k-point to the true top, and the gap of 0.6 eV is DD-RSH-CAM's by our DFT code. DD-RSH-CAM's share of exact exchange falls from 100% at short range to 4% at long range, which is the inverse of the crystal's electronic permittivity, and is half way between at 0.3 Å. Where a band edge is made of d levels whose shell isn't full, DD-RSH-CAM's gap can be far too wide: by 1 to 3 eV in the monoxides from MnO to NiO (Liu et al., 2020, J. Phys.: Condens. Matter 32, 015502). In our tests it is 0.7 eV too wide in TiO₂, whose shell is empty, and in LiCoO₂, whose cobalt has no moment, it is 6.5 eV where HSE06 gives 4.2.", "With r²SCAN, VASP also relaxed the states that are stable or nearly so in a larger supercell, of 160 atoms whose images lie 14.7 Å apart, and corrected them likewise. That changed their energies by −0.01 eV at −1. DD-RSH-CAM wasn't run in that cell, and its energies at those charges are given the same changes.", "As the Fermi level rises through the gap, the defect's charge goes from 0 to −1. (0/−1) is shallow: no deeper state of its hole was found, and a hydrogen-like model with a calculated band mass of 0.26 free-electron masses binds it by under 0.01 eV. No positive state was found to be stable in the gap.", "Counting from the valence-band top, the study from r²SCAN's energies, in HSE06's gap of 0.9 eV, has (0/−1) shallow, under 0.01 eV from the valence-band top by a hydrogen-like model.", "At a charge of −1, it has 4 Ru at 2.54 to 2.67 Å and 4 Ge at 2.87 to 3.08 Å, where Ge had 4 Ru at 2.41 to 2.52 Å and 4 Ge at 2.85 to 3.13 Å.", "In DD-RSH-CAM some of the charge is in a band at a charge of 0, so that state is left out.", "The defect's own relaxation in DD-RSH-CAM gained 0.01 eV at −1.", "The levels on the other sites are only for information, and are from r²SCAN's energies in the first supercell, counted from HSE06's valence-band top. On Ge1 it costs 0.09 eV more in mid-gap, and has (0/−1) shallow, under 0.01 eV from the valence-band top by a hydrogen-like model. On Ge3 it costs 0.15 eV more in mid-gap, and has (0/−1) shallow, under 0.01 eV from the valence-band top by a hydrogen-like model.", "These further numbers aren't settled. A state at a charge of 0 isn't counted, since some of the charge is in a band. If it is counted, then by DD-RSH-CAM's own states, at 0 and −1, (0/−1) lies 0.30 eV inside the valence band. The energy of so spread a hole depends on the cell. At its one k-point, the perfect crystal's highest filled level lies 0.45 eV below the valence-band top, and the hole gains up to 0.08 eV by exchange with itself."]}, "run_times": {"this_property": ["Our DFT code, r²SCAN DFPT permittivity and Born charges with their ground state (40 atoms, 72 k-points, further k-points of its own for the field's response): 7.0 min on 16 vCPUs (AMD EPYC).", "Our DFT code, RPA@r²SCAN dielectric matrix at one q-point with its ground state (40 atoms, 2 k-points, 2,532 empty bands, 100 eV screening cutoff): 4.2 min on 16 vCPUs (AMD EPYC).", "Our DFT code, DD-RSH-CAM single point (40 atoms, 16 k-points): 5.7 min on 32 vCPUs (AMD EPYC).", "Our DFT code, DD-RSH-CAM's screened stand-in single point with band energies (40 atoms, 16 k-points, bands at 4 k-points): 8.1 min on 32 vCPUs (AMD EPYC).", "Our DFT code, r²SCAN single point (40 atoms, 16 k-points): 32 s on 4 vCPUs (AMD EPYC).", "Our DFT code, HSE06 single point with band energies (40 atoms, 16 k-points, bands at 4 k-points): 6.2 min on 32 vCPUs (AMD EPYC).", "Our DFT code, r²SCAN single point with band energies (40 atoms, 32 k-points, bands at 4 k-points): 18 s on 16 vCPUs (AMD EPYC).", "Our DFT code, r²SCAN DFPT permittivity and Born charges with their ground state (40 atoms, 16 k-points): 25 min on 16 vCPUs (AMD EPYC).", "Our DFT code, r²SCAN DFPT Γ-point phonons with their ground state (40 atoms, 16 k-points): 6.5 h on 16 vCPUs (AMD EPYC).", "pydefect, finite-size charge corrections, 43 runs: 2 to 4 s each on 4 vCPUs, summing to 1.7 min.", "Its runs, timed or not, include those on the perfect crystal, and the semilocal search for the defect's structures."]}}